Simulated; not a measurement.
{"formula": "CaB4O6F2", "space_group": "P-1", "property": "large polarons", "method": {"name": "r²SCAN, by Fröhlich's model and Feynman's solution of it, from the band masses, the Born charges and the vibrations at Γ", "program": "dft", "known_error": "In our tests on six simple semiconductors and halides, the electrons' coupling lay within 20% of the value that follows from measurements in five (listed by Devreese, arXiv:cond-mat/0004497) and was half of it in CuCl (whose measured phonon we took from memory), and holes, edges of d or f bands and compounds of Pb, Bi or Po weren't tested."}, "notes": ["Masses are in electron masses, at the polar phonons' energy from each band edge, and α is the Fröhlich coupling. The model leaves out short-range forces, which can trap a carrier whatever its α.", "Here k is in the reciprocal vectors of the cell that is given.", "The remaining notes are on the crystal's structure and ground state.", "The gap in r²SCAN is typically 20 to 30% too narrow, by our tests."], "caution": "Some of these results are doubtful; see the notes after them.", "structure": {"cell": {"a": 6.465, "b": 6.485, "c": 8.766, "alpha": 98.56, "beta": 98.55, "gamma": 119.53}, "sites": [["Ca", "2i", 0.1298, 0.3847, 0.2566], ["B", "2i", 0.0101, 0.2506, 0.8174], ["B", "2i", 0.2738, 0.1205, 0.7223], ["B", "2i", 0.3367, 0.5108, 0.693], ["B", "2i", 0.4488, 0.0407, 0.2638], ["O", "2i", 0.0532, 0.0578, 0.7538], ["O", "2i", 0.1633, 0.4803, 0.7841], ["O", "2i", 0.2439, 0.8158, 0.2371], ["O", "2i", 0.3231, 0.9363, 0.7118], ["O", "2i", 0.4278, 0.3442, 0.7022], ["O", "2i", 0.4425, 0.2471, 0.266], ["F", "2i", 0.0607, 0.2832, 0.9904], ["F", "2i", 0.2138, 0.4548, 0.5237]], "relaxed_in": "r²SCAN", "starting_structure": "a calculated one from the Open Quantum Materials Database"}, "values": {"electron_frohlich_coupling": 3.0, "electron_polaron_binding_meV": 230, "electron_polaron_mass_m_e": 1.2, "hole_frohlich_coupling": 16.2, "hole_polaron_binding_meV": null, "hole_polaron_mass_m_e": null, "mean_longitudinal_polar_phonon_meV": 74}, "ground_state": {"method": "r²SCAN", "program": "dft", "energy_above_hull_meV_per_atom": 1, "magnetic_order": "none"}, "notes_on_the_results": {"notes": ["ε∞ is 2.24 and ε₀ is 5.12, and 1/ε∞ − 1/ε₀, as a mean over directions, is 0.248. The longitudinal polar modes that screen most lie between 27 and 185 meV. One mean stands for them only roughly.", "Electrons, at Γ: the conductivity mass is 0.66, and α uses ⟨√m⟩² = 0.66. Summed over the polar modes, α is 3.00, and with a mean phonon of 74 meV the length √(ħ/2mω) is 8.8 Å. The polaron is bound by 230 meV, and its mass is 1.2.", "Holes, at a point near k = (0.22, 0.23, −0.64): the conductivity mass is 11, and α uses ⟨√m⟩² = 20. Summed over the polar modes, α is 16.22, and with a mean phonon of 74 meV the length √(ħ/2mω) is 1.6 Å. The polaron is bound by 2280 meV, and its mass is 73000. With the band's anisotropy, the coupling is taken to add to the polaron's mass as α = 24.30 would in a round band. By direction and band, the masses run from about 4.6 to 130 or more, so one mass stands for them only roughly. The polaron's binding and mass count as no value, since so strongly coupled a carrier may well trap itself and hop, which a large polaron's model doesn't describe."]}, "run_times": {"this_property": ["r²SCAN DFPT Γ-point phonons, permittivity and Born charges with their ground state (26 atoms, 48 k-points, further k-points of its own for the field's response): 71 s on 16 vCPUs (AMD EPYC).", "r²SCAN single point with band energies, 3 runs (26 atoms, 48 k-points): from 7 s (bands at 1 k-point) to 24 s (bands at 393 k-points) on 16 vCPUs (AMD EPYC), summing to 46 s.", "Together these used 31 vCPU-minutes."]}}